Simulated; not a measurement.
{"formula": "ScHf2Rh3", "space_group": "P4/mmm", "property": "orbital make-up of the electronic states", "method": {"name": "r²SCAN, with Löwdin's projections of the states", "program": "our DFT code", "known_error": "In our tests on 61 crystals, our DFT code and VASP agreed within 0.05 eV on a centre and 1 point on a share nine times in ten, but another choice of orbitals often changes a share by 10 to 60% of itself, and typically moves a centre by 0.1 eV, or by 0.3 for an early metal's d and 0.7 for a metal's p."}, "notes": ["Our DFT code projects the states on free atoms' orbitals, made orthogonal by Löwdin's method, and our own script averages over energy, so counts and shares are approximate.", "A shell's centre is the mean energy of the middle 80% of its filled states, over all its element's atoms, and its marks are the means around their 10% and 90% points. Its count includes its share of the bonds, so a formally empty shell has one too.", "Energies are from the Fermi level, and states are counted down to −12 eV, or −17 for Sc 3d and Hf 5d. A shell may have gaps between its marks, so its centre is a mean and needn't be a level. Weight in a distant band can pull a mark far out, and the centre too.", "Densities of states are of both spins, and are converged to about 5%, except beside narrow peaks and in dips. Those at the Fermi level are averaged over about 0.1 eV, so beside a steep edge they take in its tail.", "The rest of the states lies in shells that aren't named, such as most elements' outer s, or in no orbital, as between the atoms. Most metals' empty p shells aren't projected on, so their neighbours' counts and shares take in part of that weight.", "The d shell of Sc is wide enough to take in part of the neighbours' states, so its weight in the filled states and at the Fermi level can be too high.", "These states are calculated without spin–orbit coupling, which would split Hf 5d."], "values": {"filled_shells": {"Sc 3d": {"electrons_per_atom": 1.7, "centre_eV": -2.79, "lower_mark_eV": -4.5, "upper_mark_eV": -0.6}, "Hf 5d": {"electrons_per_atom": 2.8, "centre_eV": -3.39, "lower_mark_eV": -5.1, "upper_mark_eV": -0.7}, "Rh 4d": {"electrons_per_atom": 8.3, "centre_eV": -3.35, "lower_mark_eV": -4.7, "upper_mark_eV": -1.9}}, "states_at_the_fermi_level_per_eV_per_atom": 0.8, "mean_states_per_eV_per_atom_in_ranges_from_the_fermi_level": {"−1.5 to 0 eV": 0.38, "−0.3 to 0 eV": 0.67, "0 to 0.3 eV": 0.86, "0 to 1.5 eV": 1.08}, "shares_at_the_fermi_level_percent": {"Rh 4d": 41, "Hf 5d": 32, "Sc 3d": 11, "the rest": 16}, "states_at_the_fermi_level_per_eV_per_atom_of_its_element": {"Sc 3d": 0.54, "Hf 5d": 0.77, "Rh 4d": 0.66}}, "structure": {"cell": {"a": 3.206, "c": 9.969}, "sites": [["Sc", "1a", 0, 0, 0], ["Hf", "2g", 0, 0, 0.3315], ["Rh", "1d", 0.5, 0.5, 0.5], ["Rh", "2h", 0.5, 0.5, 0.1713]], "relaxed_in": "r²SCAN", "starting_structure": "a calculated one from the Alexandria database"}, "ground_state": {"method": "r²SCAN", "program": "our DFT code", "energy_above_hull_meV_per_atom": 36, "magnetic_order": "none"}, "notes_on_the_results": {"notes": ["Within 1.5 eV of the Fermi level the density of states, per eV and atom and averaged over about 0.1 eV, is highest (1.42) at +1.35 eV. Within 1.5 eV of the Fermi level it is lowest (0.20) at −0.90 eV."]}, "run_times": {"this_property": ["Our DFT code, r²SCAN single point with density of states (6 atoms, 484 k-points, 2,800-point k-mesh for the density of states): 39 s on 4 vCPUs (AMD EPYC)."]}}